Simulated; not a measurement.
{"fragment": "NH", "formula": "HN", "face": "β-Mo₂N(001)", "about": "Part of a network of reactions for the thermal atomic layer deposition of Mo2N on itself. The slab was cut from the crystal at rev-vdW-DF2's lattice (a = 4.244, c = 7.987 Å), and is 10.3 Å thick, with its lowest 67% of atoms held and Mo and N outermost. In rev-vdW-DF2 it had the lowest surface energy of 12 endings with the film's own formula, of 8 low-index faces that aren't polar, each in its smallest cell. In rev-vdW-DF2's tests of this slab with Cl, CO and an adatom, a finer k-mesh than the energies' moved an energy of adsorption by up to 0.03 eV (1.3%), a wider cell (where the site was the same) by 0.01 eV (0.4%), and more held layers by 0.01 eV (0.6%), where the percentages are of those energies' mean size. In rev-vdW-DF2 3.5% of the bulk crystal's phonon modes are imaginary, down to 125i cm⁻¹, so it may distort, though this slab didn't. By that functional's static energies this ending would take up more N wherever the film is stable, so a lone fragment here binds to a face that would probably be partly covered. Vibrations are taken on a rigid slab, so by the reduced mass the stretch of a bond to one of its N, other than H's, can be a quarter or more too low. The film is taken to be this form of the crystal, though it may grow in another, or be amorphous.", "method": "Plane-wave PAW DFT. rev-vdW-DF2 made the structures and vibrations, from starts that learned potentials proposed, and r²SCAN+rVV10, optB88-vdW and RPBE are single points on those structures. optB88-vdW is close kin to rev-vdW-DF2, so their agreement shows little, and RPBE has no dispersion, so it binds large fragments too weakly. A star marks what is adsorbed. Each fragment is alone in its cell on a clean face, where a film that grows is crowded and rough. Energies are electronic, with no zero-point energy unless they say so. The slab is Mo72N36, with its lowest 72 atoms held, in a cell of 1.08 nm² by 27.5 Å, with a dipole correction. Its k-mesh is 2×2 shifted for structures and 3×3 shifted for energies, which are extrapolated from a Gaussian smearing of 0.2 eV. Each energy had a search for lower electronic states. rev-vdW-DF2's also tested for a magnet, and the other methods have spin only where it found one. Free molecules and solids were relaxed in rev-vdW-DF2 too, in cells and meshes of their own, and each method has one cutoff for them and the slab. Atoms count as bonded within 1.22 times the sum of their covalent radii plus 0.1 Å, and hollows of different stacking aren't told apart. Wavenumbers are with the slab held still, so by the reduced mass the stretch of a bond to one of its atoms is too low, by up to about half where that atom is much the lighter.", "search": "The learned potential PET-MAD relaxed 32 starts, which were made by docking it at random sites. It then tried 16 changes to the lowest. Another learned potential relaxed 48 more starts. DFT relaxed 2 of the proposed structures.", "known_errors": ["Against 9 binding energies of H, O and small molecules on Ru, Rh and Ir, derived from measurements, the mean absolute error was 0.33 eV (29% of the mean size) in rev-vdW-DF2, 0.49 (43%) in r²SCAN+rVV10, 0.33 (29%) in optB88-vdW and 0.29 (25%) in RPBE. In rev-vdW-DF2, all of them were too strong. RPBE's error is mostly that of NH₃ and two alkanes, which it binds too weakly or not at all. In rev-vdW-DF2, 7 differences between them of over 0.2 eV (0.61 on average) were 25% off, and 100% had the right sign. So rev-vdW-DF2 missed our pass mark (0.2 eV and 25%, with differences under 50% off and 85% right in sign). Trends between faces are barely tested. No measured case had a halogen, a precursor or a large ligand, or was on Mo or a compound.", "A random 75 early fragments were searched again, about three times as hard and from another seed. In rev-vdW-DF2 that found a state over 0.1 eV lower (3% of a mean formation energy) in 6 of them, by at most 0.8 eV. The larger ones among them had had about 50 to 65 starts on PET-MAD, where later ones have 112."], "formation_energy_eV": {"reaction": "NH3(g) → NH* + H2(g)", "rev-vdW-DF2": -0.87, "r²SCAN+rVV10": -0.77, "optB88-vdW": -0.9, "RPBE": -0.29, "range": "0.61 eV, 86% of their mean size (0.13 eV without RPBE)", "signs": "agree"}, "in_rev-vdW-DF2": {"bonded": "N to 4 Mo", "bonds_to_the_slab_Å": {"N1–Mo(s)": [2.23, 2.23, 2.27, 2.27]}, "own_bonds_Å": {"N1–H2": 1.03}, "bader_charge_e": -0.95, "bader_charges_e": {"N1": -1.29, "H2": 0.34}, "work_function_eV": {"clean": 4.15, "with_it": 3.98}, "d_band_centre_of_the_bonded_atoms_when_clean_eV": -0.3, "largest_move_of_a_slab_atom_Å": 0.17, "wavenumbers_cm-1": "257 351 436 716 795 3289", "poses_and_their_eV_above_it_on_the_structures_mesh": [["N to 4 Mo", 0.0], ["N to 1 Mo", 0.98]], "structure_Å": "N1 0.00 0.00 0.84; H2 0.00 0.00 1.87; Mo(s) -1.40 -1.39 -0.28; Mo(s) 1.40 1.39 -0.28; Mo(s) -1.38 1.39 -0.24; Mo(s) 1.38 -1.39 -0.24"}, "run_times": ["a search for a fragment's poses with the learned potential PET-MAD (110 atoms): 158 s on 16 vCPUs (AMD EPYC).", "relaxations with a learned potential, and not DFT (110 atoms): 4 s on one shared H100.", "rev-vdW-DF2 relaxation of a slab, 3 runs (108 to 110 atoms): 56 to 282 s each on 16 vCPUs (AMD EPYC, Intel Xeon).", "rev-vdW-DF2 single point on a slab, with a search for lower electronic states, 3 runs (108 to 110 atoms): 31 to 1,487 s each on 16 vCPUs (AMD EPYC, Intel Xeon).", "r²SCAN+rVV10 single point on a slab, with a search for lower electronic states, 2 runs (108 to 110 atoms): 206 to 227 s each on 16 vCPUs (AMD EPYC).", "optB88-vdW single point on a slab, with a search for lower electronic states, 2 runs (108 to 110 atoms): 80 to 95 s each on 16 vCPUs (AMD EPYC, Intel Xeon).", "RPBE single point on a slab, with a search for lower electronic states, 2 runs (108 to 110 atoms): 122 to 202 s each on 16 vCPUs (Intel Xeon).", "rev-vdW-DF2 force constants of an adsorbate by finite differences in the DFT code (110 atoms): 518 s on 16 vCPUs (Intel Xeon)."]}